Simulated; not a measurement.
{"formula": "Na2Se2", "space_group": "P6_3/mmc", "property": "dielectric response", "method": {"name": "r²SCAN perturbation theory for the field, and r²SCAN+rVV10 finite displacements for the vibrations, at 0 K", "program": "dft", "known_error": "In our tests against measurements, in r²SCAN, electronic permittivities of main-group and closed-shell compounds were typically 4% too high (65 crystals), and static ones under 20 were 4% off (85, mostly measured at room temperature)."}, "notes": ["In our tests on crystals that have gaps under 1.5 eV and no Pb or Bi, the electronic permittivity was up to 40% off.", "The indices and the reflectance, at normal incidence, hold well below the gap and above the vibrations, and the polarisability is by Clausius and Mossotti's relation. A single permittivity is a mean over directions, and the single index and the reflectance follow from the mean electronic permittivity. The principal indices are listed lowest first, and the birefringence is their spread.", "Tensors have x along a and y in the plane of a and b, and a Born tensor is that of the atom at its site's listed position, with a row for each direction of the field. An element's sites are numbered in the structure's order.", "The listed frequencies are harmonic, at Γ and transverse, with each degenerate set given once. Stability away from Γ wasn't calculated."], "caution": "Some of these results are doubtful; see the notes after them.", "values": {"static_permittivity": 7.96, "electronic_permittivity": 5.06, "ionic_permittivity": 2.9, "refractive_index": 2.25, "principal_refractive_indices": [2.058, 2.058, 2.588], "birefringence": 0.531, "reflectance_below_the_gap": 0.148, "electronic_polarisability_Å3_per_formula_unit": 13.6, "static_permittivity_tensor": [[6.49, 0, 0], [0, 6.49, 0], [0, 0, 10.9]], "electronic_permittivity_tensor": [[4.23, 0, 0], [0, 4.23, 0], [0, 0, 6.7]], "born_charges_e": [{"site": "Na1", "mean": 1.18}, {"site": "Na2", "mean": 0.96, "tensor": [[1.04, 0, 0], [0, 1.04, 0], [0, 0, 0.81]]}, {"site": "Se", "mean": -1.07, "tensor": [[-1.11, 0, 0], [0, -1.11, 0], [0, 0, -1.0]]}], "infrared_active_frequencies_cm-1": [116, 159, 169, 191], "permittivity_that_each_adds": [1.38, 0.83, 0.02, 0.68], "other_optical_frequencies_cm-1": [47, 55, 80, 82, 150, 162, 164, 191, 245, 252], "highest_polar_longitudinal_frequency_cm-1": 222}, "structure": {"cell": {"a": 4.626, "c": 10.668}, "sites": [["Na", "2a", 0, 0, 0], ["Na", "2c", "1/3", "2/3", 0.25], ["Se", "4f", "1/3", "2/3", 0.6354]], "relaxed_in": "r²SCAN+rVV10", "starting_structure": "a calculated one from the Materials Project"}, "ground_state": {"method": "r²SCAN+rVV10", "program": "dft", "energy_above_hull_meV_per_atom": 0, "magnetic_order": "none"}, "notes_on_the_results": {"notes": ["The least direct gap is only 0.82 eV in r²SCAN+rVV10, whose gaps are usually too narrow, so the electronic permittivity and the figures that grow with it may be too large. In our tests r²SCAN's ε∞ was 7% above measurement in GaAs, but 29% in Cu₂O, whose band edge has d states.", "Of the 2.90 that the ions add to the mean permittivity, 1.38 comes from the vibration at 116 cm⁻¹ (kinetic energy 77% Na and 23% Se), 0.83 from that at 159 cm⁻¹ (91% Na) and 0.68 from that at 191 cm⁻¹ (87% Na and 13% Se). The polar vibrations' mean frequency, weighted by what each adds and taken over inverse squares, is 137 cm⁻¹.", "The lowest optical vibration's kinetic energy is 87% Se and 13% Na, and the highest one's 100% Se.", "The structure's symmetry forbids piezoelectricity.", "The remaining notes are on the crystal's structure and ground state.", "Only estimates put some other structures of this formula higher, so one may still be lower. They rest partly on a stored DFT result in the DFT code's r²SCAN, shifted by a fit to the scale of the DFT code's r²SCAN+rVV10, and partly on a structure that a learned potential relaxed, and DFT didn't.", "At its size, the gap in r²SCAN+rVV10 is typically 20 to 40% too narrow, by our tests, and can be under half the real one."]}, "run_times": {"this_property": ["r²SCAN+rVV10 finite-difference Γ-point phonons with their ground state (8 atoms, 147 k-points): 30 s on 16 vCPUs (AMD EPYC).", "r²SCAN DFPT permittivity and Born charges with their ground state (8 atoms, 147 k-points, further k-points of its own for the field's response): 29 s on 16 vCPUs (AMD EPYC).", "Together these used 16 vCPU-minutes."]}}